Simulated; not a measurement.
{"formula": "LaPtZn4", "space_group": "Pmma", "property": "relaxed structure and formation energy", "method": {"name": "r²SCAN", "program": "dft", "known_error": "On alloys and other crystals with few anions or none in our tests, it missed measured formation enthalpies by 0.05 eV per atom and volumes by 1.5% on average. Its competing phases and elements may have used any of our builds. Put on one zero, their energies agreed within 0.13 meV per atom in nine of ten, but about one magnetic run in fifty ended in another state."}, "notes": ["A learned potential took the relaxation's first steps, and DFT finished it. No distortion of lower symmetry was looked for, except any that an order of spins or orbitals brings, so the crystal may be unstable against one.", "The values with spin–orbit coupling rest on a further run, with no atom moved. All the others leave it out.", "The hull is built from a list of measured and predicted phases of these elements, in the same method. Most of those were relaxed by a learned potential and then loosely by DFT, which in a few left the potential's cell as it was.", "In our tests the cohesive energies of 22 transition metals missed by 0.4 eV per atom on average, and a compound carries its elements' errors in proportion.", "The states at the Fermi level are averaged over about 0.1 eV.", "A label such as Zn1 counts that element's sites, in the structure's order.", "The formation energy is relative to double hcp La, fcc Pt and hcp Zn.", "Our list of phases has no other structure of this formula, so none was compared."], "structure": {"cell": {"a": 7.457, "b": 4.259, "c": 7.142}, "sites": [["La", "2e", 0.25, 0, 0.3781], ["Pt", "2e", 0.25, 0, 0.7825], ["Zn", "2a", 0, 0, 0], ["Zn", "2f", 0.25, 0.5, 0.0353], ["Zn", "4j", 0.0609, 0.5, 0.6986]], "relaxed_in": "r²SCAN", "before_relaxation": {"source": "a calculated one from the Alexandria database", "space_group": "Pmma", "cell": {"a": 7.857, "b": 4.114, "c": 7.197}, "sites": [["La", "2e", 0.25, 0, 0.3826], ["Pt", "2e", 0.25, 0, 0.7888], ["Zn", "2a", 0, 0, 0], ["Zn", "2f", 0.25, 0.5, 0.0448], ["Zn", "4j", 0.0537, 0.5, 0.6993]]}}, "values": {"formation_energy_eV_per_atom": -0.503, "energy_above_hull_meV_per_atom": 89, "cohesive_energy_eV_per_atom": 3.09, "band_gap_eV": 0.0, "states_at_fermi_level_per_eV_per_atom": 0.53, "unenhanced_sommerfeld_coefficient_mJ_per_K2_per_mol_of_atoms": 1.25, "density_g_per_cm3": 8.72, "volume_Å3_per_atom": 18.9, "magnetic_order": "none", "formation_energy_with_spin_orbit_eV_per_atom": -0.497, "band_gap_with_spin_orbit_eV": 0.0, "states_at_fermi_level_with_spin_orbit_per_eV_per_atom": 0.54, "dimensions_of_bonding": 3, "is_polar": false, "nearest_neighbours_Å": {"Pt–Zn": 2.43, "Zn–Zn": 2.79, "La–Pt": 2.89}, "neighbours": {"La": "1 Pt at 2.89 Å and 12 Zn at 3.20 to 3.43 Å", "Pt": "8 Zn (2 at 2.43, 4 at 2.62 and 2 at 2.79 Å) and 1 La at 2.89 Å", "Zn1": "2 Pt at 2.43 Å (180° apart), 8 Zn (4 at 2.84 and 4 at 3.06 Å) and 2 La at 3.28 Å", "Zn2": "8 Zn (2 at 2.79, 4 at 2.84 and 2 at 3.00 Å), 2 Pt at 2.79 Å and 2 La at 3.24 Å [distorted cuboctahedron]", "Zn3": "2 Pt at 2.62 Å, 6 Zn at 2.79 to 3.06 Å and 4 La (2 at 3.20 and 2 at 3.43 Å)"}, "lowest_mixture_of_other_formulas": [{"formula": "La3Zn22", "space_group": "I4_1/amd", "share_of_atoms": 0.446, "formation_energy_eV_per_atom": -0.314, "structure_is_from": "the Materials Project"}, {"formula": "LaPt2Zn4", "space_group": "P4_2/mnm", "share_of_atoms": 0.375, "formation_energy_eV_per_atom": -0.74, "structure_is_from": "Alexandria"}, {"formula": "LaPtZn", "space_group": "Pnma", "share_of_atoms": 0.179, "formation_energy_eV_per_atom": -0.972, "structure_is_by_analogy": true}], "energy_above_that_mixture_meV_per_atom": 89}, "notes_on_the_results": {"notes": ["No lower state came from starting with parallel spins."]}, "run_times": {"relaxation_and_ground_state": ["The learned potential PET-MAD, first guess at the structure, which DFT may not use (12 atoms): 15 s on 4 vCPUs (AMD EPYC).", "r²SCAN single point, 4 runs (12 atoms): from 14 s (160 k-points, light settings) to 34 s (160 k-points, spin-polarised, light settings) on 4 vCPUs (Intel Xeon), summing to 1.7 min.", "r²SCAN single point (12 atoms, 400 k-points): 26 s on 16 vCPUs (Intel Xeon).", "r²SCAN relaxation (12 atoms, 168 k-points, 5 steps): 11 s on 16 vCPUs (AMD EPYC).", "r²SCAN single point with band energies (12 atoms, 192 k-points, bands at 198 k-points): 19 s on 16 vCPUs (Intel Xeon).", "r²SCAN single point with density of states (12 atoms, 108 k-points, 864-point k-mesh for the density of states): 15 s on 16 vCPUs (Intel Xeon).", "r²SCAN+SOC single point with density of states (12 atoms, 108 k-points, 864-point k-mesh for the density of states): 30 s on 16 vCPUs (Intel Xeon).", "Together these used 35 vCPU-minutes."]}}